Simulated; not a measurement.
{"formula": "Ca4Al6O13", "space_group": "I-43m", "property": "surface energy and band edges", "of": {"face": "(1 1 1)", "terminations": ["half a plane of O, with 3 O at 0.21 Å beneath it as cut", "half a plane of O, with O at 0.46 Å beneath it as cut"]}, "method": {"name": "r²SCAN on a slab", "program": "dft"}, "notes": ["The cut leaves half of one plane on each side, and a face that ends in a whole plane can have very different values.", "The cut breaks 7.5 Ca–O (2.26 to 2.34 Å) and 4.5 Al–O (1.75 Å) bonds per nm², for the two new faces together.", "The slab's two sides differ, so its energy and stress are their means, and any pair of numbers is in the order of the terminations.", "The slab is bare and stoichiometric. A learned potential (PET-OMat) chose its cut.", "The remaining notes are on the crystal's structure and ground state.", "The gap in r²SCAN is typically 20 to 30% too narrow, by our tests."], "caution": "Some of these results are doubtful; see the notes after them.", "structure": {"cell": {"a": 8.794}, "sites": [["Ca", "8c", 0.1538, 0.1538, 0.1538], ["Al", "12d", 0.25, 0.5, 0], ["O", "2a", 0, 0, 0], ["O", "24g", 0.1396, 0.1396, 0.41]], "relaxed_in": "r²SCAN", "starting_structure": "a calculated one from the Materials Project", "slab": {"atoms": 161, "thickness_A": 17.8, "surface_cell": {"a": 12.44, "b": 12.44, "gamma": 60.0}}}, "values": {"mean_surface_energy_J_per_m2": null, "ionisation_energy_eV": null, "electron_affinity_eV": null}, "ground_state": {"method": "r²SCAN", "program": "dft", "energy_above_hull_meV_per_atom": 38, "magnetic_order": "none"}, "notes_on_the_results": {"notes": ["As cut, the slab has an electric field inside, from a polar cut or from charge that passes between its sides, and it wasn't relaxed. Another termination of this face needn't have one. Such a field tilts a slab's levels, and makes its energy depend on its thickness. So its figures are unreliable, and none is given as a value.", "The remaining notes are on the crystal's structure and ground state.", "Learned potentials relaxed some other structures of this formula and put them higher, and DFT didn't calculate them, so one may still be lower."], "on_the_method": {"known_error": "None applies, since it gives no value."}}, "run_times": {"this_property": ["The learned potential PET-OMat, first guess at the structure, which DFT may not use (23 atoms): 9 s on 4 vCPUs (AMD EPYC).", "The learned potential PET-OMat, screening and relaxations of candidate slabs, 6 runs: from 1.8 min (at most 128 atoms, 1 face) to 5.8 min (at most 128 atoms, 7 faces) on 16 vCPUs (AMD EPYC), summing to 22 min.", "r²SCAN single point, 19 runs: from 13 s (23 atoms, 66 k-points) to 35 min (184 atoms, 6 k-points, cell with vacuum) on 16 vCPUs, summing to 1.8 h.", "r²SCAN single point (184 atoms, 24 k-points, cell with vacuum): 56 min on 32 vCPUs (Intel Xeon).", "r²SCAN single point, 4 runs (23 atoms): from 7 s (54 k-points) to 19 s (42 k-points) on 4 vCPUs, summing to 51 s.", "r²SCAN relaxation in a fixed cell, 2 runs (4 k-points, cell with vacuum): 6.9 min (69 atoms, 22 steps) and 10 min (115 atoms, 9 steps) on 16 vCPUs.", "r²SCAN single point with band energies (115 atoms, 9 k-points, bands at 16 k-points, cell with vacuum): 14 min on 16 vCPUs (Intel Xeon).", "r²SCAN single point with band energies (23 atoms, 3×3×3 k-mesh, bands at 1 k-point): 7 s on 4 vCPUs (AMD EPYC).", "HSE06 single point with band energies (23 atoms, 3×3×3 k-mesh, bands at 1 k-point): 33 s on 16 vCPUs (AMD EPYC).", "Together these used 73 vCPU-hours.", "These runs were for 7 cuts of its faces together."]}}